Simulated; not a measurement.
{"formula": "SnAs2Te4", "space_group": "R-3m", "property": "electronic permittivity and Born charges", "method": {"name": "HSE06 perturbation theory, with the ions held, on the structure from r²SCAN+rVV10", "program": "dft", "known_error": "In our tests of HSE06 on 19 crystals without moments, the electronic permittivity was typically 2% from the measured one, and at worst 35% too low."}, "notes": ["The remaining notes are on the crystal's structure and ground state.", "The ground state's two gaps alone don't show whether spin–orbit coupling has inverted the bands.", "With spin–orbit coupling a gap in r²SCAN+rVV10 is usually too narrow, unless the bands are inverted, so it needn't be nearer the real one than the gap without."], "caution": "Some of these results are doubtful; see the notes after them.", "structure": {"cell": {"a": 4.167, "c": 40.628}, "sites": [["Sn", "3a", 0, 0, 0], ["As", "6c", 0, 0, 0.4265], ["Te", "6c", 0, 0, 0.1304], ["Te", "6c", 0, 0, 0.2852]], "relaxed_in": "r²SCAN+rVV10", "starting_structure": "a calculated one from the Alexandria database"}, "values": {"electronic_permittivity": null, "refractive_index": null, "principal_refractive_indices": null, "birefringence": null, "reflectance_below_the_gap": null, "electronic_polarisability_Å3_per_formula_unit": null, "electronic_permittivity_tensor": null, "born_charges_e": null}, "ground_state": {"method": "r²SCAN+rVV10", "program": "dft", "energy_above_hull_meV_per_atom": 30, "magnetic_order": "none"}, "notes_on_the_results": {"notes": ["The field's first k-mesh was too coarse, so HSE06's response is from a finer one.", "The numbers that follow are only as calculated, and are too unsure to count as results. The response to a field didn't converge with the k-points of our usual mesh, nor with those of a finer one.", "Electronic permittivity ε∞, with the ions held: 49.49 in the plane of a and b and 29.51 along c, with a mean of 42.83. Well below the gap and above the vibrations, the mean gives a refractive index of 6.545, and the birefringence is 1.602, with the lower index for a field along c.", "Born charges in e, as means over directions: Sn +6.80, As +9.64 (principal values +4.19, +12.36 and +12.36), Te1 −5.44 (principal values −7.53, −7.53 and −1.25), Te2 −7.60 (principal values −8.31, −8.31 and −6.19).", "Where the gap without exact exchange is narrow or closed, as it is here, HSE06's electronic permittivity can be far off.", "Spin–orbit coupling more than halves the gap in r²SCAN+rVV10, so these values, which leave it out, may be far off.", "The structure's stability wasn't tested in HSE06. In r²SCAN+rVV10 a vibration at Γ is imaginary, at 47i cm⁻¹.", "The remaining notes are on the crystal's structure and ground state.", "In r²SCAN+rVV10, a gap as narrow as this crystal's is often half the real one, or less."]}, "run_times": {"this_property": ["HSE06 single point (7 atoms, 49 k-points): 18 s on 16 vCPUs (Intel Xeon).", "HSE06 DFPT permittivity and Born charges with their ground state, 2 runs (7 atoms): 12 min (49 k-points) and 46 min (169 k-points) on 32 vCPUs (Intel Xeon).", "Together these used 31 vCPU-hours."]}}